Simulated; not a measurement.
{"formula": "CdS", "space_group": "R3m", "property": "Seebeck coefficient against doping and temperature", "of": {"carriers": "electrons"}, "method": {"name": "Boltzmann equation at a constant relaxation time, on r²SCAN's bands with spin–orbit coupling and without rVV10", "program": "The DFT code and BoltzTraP2 26.3.1", "known_error": "In our only tests with gaps over 1 eV in r²SCAN, on three oxides and TiCoSb, whose gaps reach 2.2 eV, it fell short of all 14 measured coefficients, typically by a third. Our checks add no k-points between the lines that a note describes, so a value can occasionally be off by several times what they show, above all where many bands cross near an edge, as in a supercell."}, "notes": ["Each mass is that of one parabolic band with as many electrons and the same conductivity or Seebeck coefficient.", "The values without an axis are for grains of all orientations side by side.", "While one sign of carrier conducts, the coefficient depends on how the relaxation time changes with energy, and not on its length. The second set of values has scattering in proportion to the density of states, which in doped crystals missed measurements by more, nearly always falling short, and sometimes had the wrong sign.", "The highest power factor is sought among the dopings of 10¹⁷ to 10²¹ per cm³ that give the coefficient the carriers' own sign, and leave the Fermi level within 0.5 eV of the gap.", "Doping only moves the Fermi level in the static crystal's bands, which is crude at 10²¹ per cm³. Phonon drag and polarons are left out, and whether the crystal can be so doped or so heated isn't calculated.", "The remaining notes are on the crystal's structure and ground state.", "The gap in r²SCAN+rVV10 is typically 20 to 30% too narrow, by our tests."], "caution": "Some of these results are doubtful; see the notes after them.", "structure": {"cell": {"a": 4.14, "c": 40.48}, "sites": [["Cd", "3a", 0, 0, 0], ["Cd", "3a", 0, 0, 0.1667], ["Cd", "3a", 0, 0, 0.4167], ["Cd", "3a", 0, 0, 0.5833], ["S", "3a", 0, 0, 0.0626], ["S", "3a", 0, 0, 0.2293], ["S", "3a", 0, 0, 0.4794], ["S", "3a", 0, 0, 0.646]], "relaxed_in": "r²SCAN+rVV10", "starting_structure": "a calculated one from the Alexandria database"}, "values": {"net_doping_per_cm3": [1e+18, 1e+19, 1e+20, 1e+21], "seebeck_coefficient_microvolt_per_K": {"300 K": [-262, -99, -27, null], "600 K": [-353, -170, -53, null], "900 K": [-409, -220, -79, null]}, "seebeck_coefficient_with_scattering_by_density_of_states_microvolt_per_K": {"300 K": [-214, -64, -9, null], "600 K": [-299, -120, -20, null], "900 K": [-350, -163, -33, null]}, "seebeck_coefficient_by_axis_microvolt_per_K": {"a": {"300 K": [-262, -99, -27, null], "600 K": [-353, -170, -54, null], "900 K": [-409, -220, -79, null]}, "c": {"300 K": [-262, -99, -27, null], "600 K": [-353, -170, -53, null], "900 K": [-409, -219, -78, null]}}, "conductivity_over_relaxation_time_1e18_per_ohm_m_s": {"300 K": [0.17, 1.6, 12, null], "600 K": [0.15, 1.5, 11, null], "900 K": [0.14, 1.4, 11, null]}, "conductivity_over_relaxation_time_by_axis_1e18_per_ohm_m_s": {"a": {"300 K": [0.16, 1.5, 11, null], "600 K": [0.15, 1.5, 11, null], "900 K": [0.14, 1.4, 11, null]}, "c": {"300 K": [0.17, 1.6, 12, null], "600 K": [0.16, 1.5, 12, null], "900 K": [0.15, 1.4, 11, null]}}, "undoped_seebeck_coefficient_microvolt_per_K": {"900 K": -646}, "undoped_seebeck_coefficient_with_scattering_by_density_of_states_microvolt_per_K": {"900 K": -880}, "undoped_seebeck_coefficient_by_axis_microvolt_per_K": {"a": {"900 K": -627}, "c": {"900 K": -685}}, "undoped_conductivity_over_relaxation_time_1e18_per_ohm_m_s": {"900 K": 0.00032}, "undoped_conductivity_over_relaxation_time_by_axis_1e18_per_ohm_m_s": {"a": {"900 K": 0.00032}, "c": {"900 K": 0.00032}}, "undoped_carriers_of_each_sign_per_cm3": {"900 K": 1900000000000000.0}, "fermi_level_above_the_conduction_band_bottom_eV": {"300 K": [-0.01, 0.09, 0.4, null], "600 K": [-0.08, 0.07, 0.39, null], "900 K": [-0.17, 0.03, 0.37, null]}, "conductivity_mass_in_electron_masses": {"300 K": [0.17, 0.18, 0.24, null], "600 K": [0.18, 0.19, 0.25, null], "900 K": [0.2, 0.2, 0.25, null]}, "seebeck_mass_in_electron_masses": {"300 K": [0.16, 0.17, 0.19, null], "600 K": [0.17, 0.17, 0.19, null], "900 K": [0.17, 0.18, 0.2, null]}, "highest_power_factor_over_relaxation_time_1e10_W_per_m_K2_s": {"300 K": 1.6, "600 K": 4.4, "900 K": 7.9}, "doping_at_that_power_factor_per_cm3": {"300 K": 6e+18, "600 K": 2e+19, "900 K": 3e+19}, "seebeck_coefficient_at_that_power_factor_microvolt_per_K": {"300 K": -133, "600 K": -134, "900 K": -136}, "gap_of_these_bands_eV": 1.6}, "ground_state": {"method": "r²SCAN+rVV10", "program": "dft", "energy_above_hull_meV_per_atom": 0, "magnetic_order": "none"}, "notes_on_the_results": {"notes": ["The bands have a gap of 1.60 eV, against a gap of 1.62 eV without spin–orbit coupling.", "The sums count the calculated bands' states within 1.2 eV of the band edges, with BoltzTraP2's limit on the Fermi function's argument (fd._FD_XMAX) set to 60. For the second set, our script finds the mean squared velocity at each energy in bins of 0.005 meV, on up to eight randomly shifted k-meshes.", "BoltzTraP2 interpolated the bands from 683 k-points that symmetry leaves distinct, and misses further points near the edges by about 1 meV. The crystal's lattice planes lie up to 13.5 Å apart, so each k-point near a band edge was put on a line of 16 across the zone, at right angles to those planes. As a check, the sums were repeated with lines of half as many, and with a Fourier series that is smoother from one line to the next, each time with other random shifts. That changes the given tables of Seebeck coefficients and conductivities by 1% or less, with a coefficient's size taken as at least 86 μV/K and at most 500.", "The undoped values hang on the gap, and the coefficient above all on the assumption that electrons and holes have the same relaxation time. At 900 K they hold only for a perfect crystal, since a real one's defects can outnumber so few carriers. At 300 and 600 K so few carriers cross the gap that they aren't given.", "A null Seebeck coefficient at one doping is where the Fermi level would lie over 0.5 eV beyond the gap, which wasn't calculated."]}, "run_times": {"this_property": ["r²SCAN single point, 2 runs (8 atoms): 9 s (64 k-points) and 14 s (196 k-points) on 4 vCPUs (AMD EPYC).", "r²SCAN single point with band energies, 2 runs (8 atoms, 64 k-points): 7 s (bands at 3 k-points) and 13 s (bands at 41 k-points) on 4 vCPUs (AMD EPYC).", "r²SCAN+SOC single point with band energies, 3 runs (8 atoms, 64 k-points): from 9 s (bands at 34 k-points) to 16 s (bands at 56 k-points) on 16 vCPUs (AMD EPYC), summing to 36 s.", "r²SCAN+SOC single point with band energies (8 atoms, 64 k-points, bands at 3 k-points): 21 s on 4 vCPUs (Intel Xeon).", "r²SCAN+SOC single point with band energies, 3 runs (8 atoms, 64 k-points): from 4.9 min to 8.0 min (both of those: bands at 197 k-points) on 4 vCPUs (Intel Xeon), summing to 18 min.", "BoltzTraP2, band interpolation and Boltzmann transport, 3 runs (8 atoms, 24 bands): from 38 s (683 irreducible k-points) to 48 s (351 irreducible k-points) on 4 vCPUs (AMD EPYC), summing to 2.1 min.", "Together these used 95 vCPU-minutes."]}}